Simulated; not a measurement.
{"formula": "MgAgIn", "space_group": "I4mm", "property": "optical response and colour of a metal", "method": {"name": "r²SCAN", "program": "dft", "known_error": "In our tests on 21 metals, its reflectance near 633 nm missed the measured one by 4 percentage points in the median, but by 19 to 28 in copper, TiN and AuAl₂, and in an earlier test by 38 in VN."}, "notes": ["The spectrum is that of independent particles, without local fields or spin–orbit coupling. The free electrons' damping isn't calculated, but taken as 0.1 eV. The transitions between bands are smeared by 0.1 eV, and their lifetimes, which would smooth peaks and dips, are left out.", "A reflectance is a flat surface's at normal incidence, and the colour is that of its mirror reflection in daylight. They and ε are means over polarisations. The film is free-standing and has that mean ε, and the sunlight is AM1.5G. The sphere is far smaller than the wavelength, and a value for a range is a mean over photon energy. The dip is the lowest clear local minimum from 390 to 750 nm, and its place is only rough.", "r²SCAN puts the filled d bands of Ag too high, so any transitions from them begin too low, in a true metal by some tenths of an eV.", "The lowest plasmon is taken as the first energy at which ε₁ rises through zero with an ε₂ under 2, or under 5 if that zero is sharp. The strongest peak of energy loss can lie far higher. Over 8 eV ε₁ often grazes zero, so the plasmon can be many eV wide, and another zero could have counted. Its energy hasn't been tested against measurement."], "structure": {"cell": {"a": 3.691, "c": 8.909}, "sites": [["Mg", "2a", 0, 0, 0], ["Ag", "2a", 0, 0, 0.3412], ["In", "2a", 0, 0, 0.6743]], "relaxed_in": "r²SCAN", "starting_structure": "a calculated one from the Alexandria database"}, "values": {"unscreened_plasma_energy_of_free_electrons_eV": 7.11, "least_unscreened_plasma_energy_over_polarisations_eV": 3.45, "polarisation_of_plasmon_and_onset": "across c", "lowest_plasmon_eV": 10.23, "interband_onset_eV": null, "reflectance_percent": {"450 nm": 79, "550 nm": 73, "633 nm": 70, "650 nm": 69}, "permittivity_at_633_nm": {"ε1": -9.4, "ε2": 31}, "dip_in_reflectance": {"wavelength_nm": 670, "reflectance_percent": 69}, "interband_ε2": {"0.5 eV": 33, "0.75 eV": 44, "1 eV": 50, "1.25 eV": 29, "1.5 eV": 22, "2 eV": 30, "3 eV": 9.6, "5 eV": 1.5}, "plasmonic_quality_−ε1/ε2_at_633_nm": 0.31, "colour_CIELAB": {"L*": 88, "a*": 0, "b*": -5, "C*": 5}, "sunlight_absorbed_by_an_opaque_piece_percent": 23, "daylight_through_a_10_nm_film_percent": 13, "width_of_hyperbolic_range_eV": 0.28, "absorption_of_a_small_sphere_in_water_um2_per_um3": {"400 to 700 nm": 8.1, "700 to 1350 nm": 2.5}, "mean_interband_ε2_from_800_to_2500_nm": 38}, "ground_state": {"method": "r²SCAN", "program": "dft", "energy_above_hull_meV_per_atom": 44, "magnetic_order": "none"}, "notes_on_the_results": {"notes": ["The free electrons' plasma energy is 7.11 eV (8.4 across c and 3.4 along c). The plasmon is given for light polarised across c, where the crystal conducts best. With the transitions between bands, the lowest plasmon lies at 10.23 eV, where that polarisation's ε₁ rises through zero and ε₂, with the free electrons' part, is 0.81.", "Up to 8 eV, the mean ε₂ of the transitions between bands has local peaks of 62 at 0.9 eV and 30 at 2.0 eV. For light polarised across c, the ε₂ of the transitions between bands is already over 1 at 0.3 eV, the lowest energy that is looked at, so no onset is given. A clear window, in which it stays under 1 just above the plasmon, is looked for only where the plasmon lies under 5 eV.", "At 633 nm, by axis, ε is −17 + 22i across c and 5.9 + 48i along c. Depending on the polarisation, it reflects 72% across c and 65% along c, a contrast of 7 points.", "The absorption of a small sphere of it in water has no strong, clear peak between 0.5 and 5 eV, but rises to 297 μm² per μm³ by 5 eV. The sphere's plasmon needs ε₁ near −3.5 and a small ε₂.", "From 0.55 eV to 0.83 eV the crystal is hyperbolic: ε₁ is negative for one polarisation and positive for another, and in both larger in size than ε₂. The loss matters least at 0.64 eV, where ε is −141 + 73i across c and 36 + 19i along c. Its lower end is set by the positive ε₁, and just beyond it ε is 19 + 20i along c. Its upper end is set by the positive ε₁, and just beyond it ε is 65 + 66i along c.", "The remaining notes are on the crystal's structure and ground state.", "The crystal lies 44 meV per atom above another structure of this formula, one from Alexandria in space group P-62m."]}, "run_times": {"this_property": ["r²SCAN single point with independent-particle optics (3 atoms, 972 k-points, 486-point k-mesh for the optics, 41 bands, k·p interpolation between the k-points): 34 s on 4 vCPUs (Intel Xeon)."]}}